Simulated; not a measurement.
{"formula": "AuScS2", "space_group": "C2/c", "property": "band gap", "method": {"name": "HSE06, without phonons or spin–orbit coupling, but for the values that name the coupling", "program": "dft", "known_error": "In our tests on 150 semiconductors to which it gave 1 to 4 eV, HSE06 missed the measured gap by 0.3 eV on average, and was up to about 1 eV too narrow in ionic ones."}, "notes": ["The change that spin–orbit coupling makes to the gap is from HSE06 made self-consistent with it.", "In our tests on 16 gaps under 4 eV, HSE06 with the coupling was 0.2 eV narrower than measured on average, and it can be 1 eV narrower in an ionic crystal.", "Coordinates of k are in the reciprocal axes of the conventional cell."], "structure": {"cell": {"a": 14.411, "b": 3.81, "c": 6.594, "beta": 105.76}, "sites": [["Au", "4a", 0, 0, 0], ["Sc", "4c", 0.25, 0.25, 0], ["S", "8f", 0.1519, 0.2444, 0.6105]], "relaxed_in": "r²SCAN", "starting_structure": "a calculated one from the Alexandria database"}, "values": {"band_gap_eV": 1.88, "gap_type": "indirect", "valence_top_at": "zone-boundary point k = (1, 0, 0)", "conduction_bottom_at": "zone-boundary point k = (0.5, 0.5, −0.5)", "least_direct_gap_eV": 2.07, "least_direct_gap_at": "zone-boundary point k = (1, 0, 0)", "band_gap_with_spin_orbit_eV": 1.79, "least_direct_gap_with_spin_orbit_eV": 1.99}, "ground_state": {"method": "r²SCAN", "program": "dft", "energy_above_hull_meV_per_atom": 43, "band_gap_eV": 1.18, "band_gap_with_spin_orbit_eV": 1.1, "magnetic_order": "none"}, "run_times": {"this_property": ["HSE06 single point with band energies, 2 runs (8 atoms, bands at 2 k-points): 10 s (30 k-points) and 18 s (96 k-points) on 16 vCPUs (AMD EPYC).", "HSE06+SOC single point with band energies (8 atoms, 30 k-points, bands at 2 k-points): 58 s on 16 vCPUs (AMD EPYC).", "Together these used 23 vCPU-minutes."]}}